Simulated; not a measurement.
{"formula": "Y3In3TiS8", "space_group": "R-3m", "property": "phonon spectrum", "method": {"name": "harmonic phonons by finite displacements in r²SCAN+rVV10", "program": "The DFT code for the forces and phonopy 4.13 for the interpolation, with our own scripts for the force constants and sums", "known_error": "In our tests on crystals that r²SCAN makes metals without moments, the entropy at 298 K was typically 2% from the measured one and at worst 13% too low (13 crystals), the highest optical frequency at Γ, without any longitudinal shift, typically 4% and at worst 14% (14), and the zone's boundary wasn't tested."}, "notes": ["The force constants are from frozen waves at 4 distinct wavevectors, on a superlattice that is at least 15 Å across. The softest waves were calculated again with more k-points.", "The electrons are smeared by 0.15 eV, which weakens any anomaly that comes from the Fermi surface.", "The sums over the modes are given whether or not the crystal survives to each temperature, and leave out anharmonicity, thermal expansion and the electrons' part.", "The k-points can move a metal's low modes far: in our tests a denser mesh raised one by half in one metal, and made a large imaginary one real in another.", "An instability that the Fermi surface causes between the calculated wavevectors could be missed, as could a weak one to a uniform strain.", "The Debye temperature is that of a Debye spectrum with the same mean frequency, and can lie far from the usual one, which rests on the sound waves.", "The dispersion's lines are in the reciprocal axes of the conventional cell, and run from Γ up to the wave that doubles the primitive cell. A point with * is interpolated, which is least sure for the lowest branches, and can make a real mode imaginary.", "Wavevectors q are in the reciprocal axes of the conventional cell."], "caution": "Some of these results are doubtful; see the notes after them.", "values": {"has_imaginary_modes": false, "highest_frequency_cm-1": 331, "optical_frequencies_at_gamma_cm-1": [26, 26, 36, 53, 53, 56, 56, 62, 74, 89, 89, 100, 120, 120, 122, 156, 156, 160, 194, 194, 204, 204, 216, 218, 222, 222, 222, 227, 227, 233, 233, 239, 239, 240, 244, 255, 255, 271, 284, 284, 289, 293], "frequencies_at_zone_boundary_cm-1": {"q = (0, 1/2, 1)": [24, 28, 41, 41, 48, 50, 55, 55, 69, 73, 83, 84, 89, 92, 116, 123, 128, 133, 148, 162, 166, 197, 199, 208, 208, 209, 215, 220, 220, 229, 231, 239, 240, 242, 247, 247, 247, 255, 255, 258, 283, 284, 288, 290, 299], "q = (1/2, 0, 1/2)": [31, 39, 40, 41, 48, 55, 58, 65, 69, 80, 86, 92, 96, 99, 115, 128, 129, 131, 147, 159, 171, 193, 195, 200, 206, 206, 207, 221, 222, 230, 230, 231, 238, 239, 242, 251, 254, 260, 260, 264, 277, 278, 286, 300, 311], "q = (0, 0, 3/2)": [33, 33, 37, 43, 43, 48, 48, 67, 67, 72, 80, 91, 91, 98, 101, 123, 123, 123, 161, 161, 167, 188, 188, 191, 191, 201, 206, 206, 207, 223, 224, 224, 225, 232, 232, 260, 260, 273, 277, 277, 279, 284, 284, 293, 331]}, "dispersion_cm-1": {"(ζ, 0, 0)": {"ζ = 0": [0, 0, 0, 26, 26, 36, 53, 53, 56, 56, 62, 74, 89, 89, 100, 120, 120, 122, 156, 156, 160, 194, 194, 204, 204, 216, 218, 222, 222, 222, 227, 227, 233, 233, 239, 239, 241, 244, 255, 255, 271, 285, 285, 289, 293], "ζ = 3/4*": [30, 34, 40, 44, 44, 54, 60, 63, 65, 70, 78, 87, 90, 98, 106, 120, 121, 136, 159, 160, 170, 189, 196, 196, 200, 206, 207, 214, 218, 222, 224, 229, 234, 235, 241, 253, 257, 260, 262, 269, 272, 283, 290, 305, 311], "ζ = 3/2": [24, 28, 41, 41, 48, 50, 55, 55, 69, 73, 83, 84, 89, 92, 116, 123, 128, 133, 148, 162, 166, 197, 199, 208, 208, 209, 215, 220, 220, 229, 231, 239, 240, 242, 247, 247, 247, 255, 255, 258, 283, 284, 288, 290, 299]}, "(ζ, ζ, 0)": {"ζ = 0": [0, 0, 0, 26, 26, 36, 53, 53, 56, 56, 62, 74, 89, 89, 100, 120, 120, 122, 156, 156, 160, 194, 194, 204, 204, 216, 218, 222, 222, 222, 227, 227, 233, 233, 239, 239, 241, 244, 255, 255, 271, 285, 285, 289, 293], "ζ = 1/3*": [31, 36, 38, 46, 46, 52, 53, 61, 67, 79, 90, 93, 100, 101, 103, 115, 137, 137, 145, 166, 166, 197, 197, 204, 207, 210, 213, 215, 222, 226, 235, 237, 239, 242, 246, 249, 251, 256, 258, 261, 277, 281, 287, 300, 301], "ζ = 1/2": [24, 28, 41, 41, 48, 50, 55, 55, 69, 73, 83, 84, 89, 92, 116, 123, 128, 133, 148, 162, 166, 197, 199, 208, 208, 209, 215, 220, 220, 229, 231, 239, 240, 242, 247, 247, 247, 255, 255, 258, 283, 284, 288, 290, 299]}, "(0, 0, ζ)": {"ζ = 0": [0, 0, 0, 26, 26, 36, 53, 53, 56, 56, 62, 74, 89, 89, 100, 120, 120, 122, 156, 156, 160, 194, 194, 204, 204, 216, 218, 222, 222, 222, 227, 227, 233, 233, 239, 239, 241, 244, 255, 255, 271, 285, 285, 289, 293], "ζ = 3/4*": [25, 25, 32, 32, 37, 51, 52, 52, 61, 61, 72, 91, 91, 91, 100, 122, 122, 122, 158, 158, 164, 192, 192, 198, 198, 208, 208, 211, 213, 222, 225, 226, 226, 231, 231, 256, 256, 263, 263, 263, 271, 285, 285, 293, 314], "ζ = 3/2": [33, 33, 37, 43, 43, 48, 48, 67, 67, 72, 80, 91, 91, 98, 101, 123, 123, 123, 161, 161, 167, 188, 188, 191, 191, 201, 206, 206, 207, 223, 224, 224, 225, 232, 232, 260, 260, 273, 277, 277, 279, 284, 284, 293, 331]}}, "density_of_states": {"bin_width_cm-1": 20, "percent_of_modes": [0, 7, 10, 7, 7, 5, 4, 4, 4, 5, 11, 11, 12, 5, 6, 2, 0]}, "mean_frequency_cm-1": 169, "mean_frequency_by_element_cm-1": {"Y": 148, "In": 54, "Ti": 191, "S": 217}, "debye_temperature_of_the_mean_frequency_K": 324, "widest_gap_cm-1": 17, "branch_groups": [{"branches": 21, "range_cm-1": [0, 171], "kinetic_energy_percent": {"In": 43, "Y": 30, "S": 21}}, {"branches": 24, "range_cm-1": [188, 331], "kinetic_energy_percent": {"S": 81, "Y": 11}}], "zero_point_energy_meV_per_atom": 31.4, "vibrational_free_energy_meV_per_atom": {"50 K": 30, "100 K": 25, "200 K": 4, "298 K": -28, "600 K": -168, "1000 K": -414}, "vibrational_entropy_J_per_K_mol_atoms": {"50 K": 5.5, "100 K": 13.5, "200 K": 26.6, "298 K": 35.6, "600 K": 52.4, "1000 K": 65.0}, "isochoric_heat_capacity_J_per_K_mol_atoms": {"50 K": 7.9, "100 K": 15.4, "200 K": 21.6, "298 K": 23.3, "600 K": 24.5, "1000 K": 24.8}, "isochoric_specific_heat_at_298_K_J_per_g_K": 0.382, "mean_on_site_force_constant_N_per_m": {"Y": 141, "In": 25, "Ti": 119, "S": 96}, "rms_displacement_along_one_axis_at_298_K_Å": {"Y": 0.097, "In": 0.177, "Ti": 0.098, "S": 0.099}, "rms_displacement_along_one_axis_at_0_K_Å": {"Y": 0.041, "In": 0.056, "Ti": 0.048, "S": 0.053}, "rms_displacement_by_axis_at_298_K_Å": {"Y": {"c": 0.12, "perpendicular to c": 0.084}, "In": {"c": 0.208, "perpendicular to c": 0.16}, "Ti": {"c": 0.107, "perpendicular to c": 0.093}, "S": {"c": 0.107, "perpendicular to c": 0.095}}}, "structure": {"cell": {"a": 7.699, "c": 22.014}, "sites": [["Y", "9d", 0.5, 0, 0.5], ["In", "9e", 0.5, 0, 0], ["Ti", "3b", 0, 0, 0.5], ["S", "6c", 0, 0, 0.2359], ["S", "18h", 0.1523, 0.8477, 0.5656]], "relaxed_in": "r²SCAN+rVV10", "starting_structure": "a calculated one from the Alexandria database"}, "ground_state": {"method": "r²SCAN+rVV10", "program": "dft", "energy_above_hull_meV_per_atom": 99, "magnetic_order": "none"}, "notes_on_the_results": {"notes": ["The zone's boundary is listed only where a wave doubles the cell. The softest mode there has 54% of its kinetic energy on In, 26% on Y and 19% on S. In moves furthest.", "It's calculated as a metal, without LO–TO splitting, so if the real crystal has a gap, the top of each band of modes may be too low.", "The remaining notes are on the crystal's structure and ground state.", "The ground state's bands, in r²SCAN+rVV10, touch or overlap only slightly, and that functional can close a real gap."]}, "run_times": {"this_property": ["r²SCAN+rVV10 single point (15 atoms, 128 k-points): 31 s on 4 vCPUs (AMD EPYC).", "r²SCAN+rVV10 single point, 63 runs: from 13 s (15 atoms, 400 k-points) to 3.8 min (30 atoms, 200 k-points) on 16 vCPUs (AMD EPYC), summing to 72 min.", "phonopy, phonon spectrum and thermal properties from given force constants (15 atoms): 2 s on 4 vCPUs (Intel Xeon).", "phonopy, phonon density of states from given force constants (15 atoms): 2 s on 4 vCPUs (Intel Xeon).", "phonopy, phonon dispersion from given force constants (15 atoms): 1 s on 4 vCPUs (Intel Xeon).", "Together these used 19 vCPU-hours."]}}